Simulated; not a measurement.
{"formula": "Ca2MnInO5", "space_group": "P2_1", "property": "electric field gradients and quadrupole couplings", "method": {"name": "r²SCAN+U (U = 1.7 eV on Mn)", "program": "dft", "known_error": "In our tests on 74 crystals, none a known magnet or with a U, 83 quadrupole couplings lay typically 10% from the measured ones, but small ones can be far off, and in four salts with nearly degenerate d orbitals Fe's Mössbauer splittings were mostly 1.6 to 3 times too large."}, "notes": ["The gradients are for atoms at rest. Vzz is the tensor's principal value of largest size. A coupling is the size of eQVzz/h, for the isotope's tabulated quadrupole moment Q (Stone, IAEA, INDC(NDS)-0833, 2021). A site's number counts its element's sites in the structure's order.", "Spin–orbit coupling is left out, which can move the gradients at and beside In. In our tests it moved some heavy elements' by next to nothing, and Bi's in Bi₂Se₃ by over half.", "The gradients are those of the magnetic state, whose order, uneven filling of the orbitals or slight distortion can give a site a gradient or an asymmetry that the structure's symmetry forbids. Where it makes a site's atoms differ, the largest is given. An NQR line leaves out the hyperfine field of that order, which would split it.", "The remaining notes are on the crystal's structure and ground state.", "In our tests on oxides, the gap in r²SCAN with a U missed measured ones by 0.5 eV on average, and was about as often too wide as too narrow.", "r²SCAN+U can choose the wrong magnetic order, or give one to a crystal that really has none."], "caution": "Some of these results are doubtful; see the notes after them.", "structure": {"cell": {"a": 3.274, "b": 10.751, "c": 6.612, "beta": 103.91}, "sites": [["Ca", "2a", 0.0482, 0, 0.1735], ["Ca", "2a", 0.1577, 0.6221, 0.2963], ["Mn", "2a", 0.4354, 0.7708, 0.9412], ["In", "2a", 0.2451, 0.3524, 0.4401], ["O", "2a", 0.0695, 0.3754, 0.1117], ["O", "2a", 0.2495, 0.9903, 0.5314], ["O", "2a", 0.2901, 0.7238, 0.6418], ["O", "2a", 0.4261, 0.3167, 0.7672], ["O", "2a", 0.4506, 0.1033, 0.9795]], "relaxed_in": "r²SCAN+U (U = 1.7 eV on Mn)", "starting_structure": "a calculated one from the Alexandria database"}, "values": {"sites": {"Ca1": {"Vzz_1e21_V_per_m2": -5.11, "asymmetry": 0.24, "isotope": "43Ca", "quadrupole_coupling_size_MHz": 5.04, "highest_NQR_line_MHz": 1.07}, "Ca2": {"Vzz_1e21_V_per_m2": 2.5, "asymmetry": 0.34, "isotope": "43Ca", "quadrupole_coupling_size_MHz": 2.47, "highest_NQR_line_MHz": 0.522}, "Mn": {"Vzz_1e21_V_per_m2": 7.4, "asymmetry": 0.03, "isotope": "55Mn", "quadrupole_coupling_size_MHz": 59.0, "highest_NQR_line_MHz": 17.7}, "In": {"Vzz_1e21_V_per_m2": 5.77, "asymmetry": 0.6, "Vzz_axis": "at 82° to its shortest bond (to O)", "isotope": "115In", "quadrupole_coupling_size_MHz": 108, "highest_NQR_line_MHz": 17.4}, "O1": {"Vzz_1e21_V_per_m2": -2.43, "asymmetry": 0.73, "isotope": "17O", "quadrupole_coupling_size_MHz": 1.51, "highest_NQR_line_MHz": 0.417}, "O2": {"Vzz_1e21_V_per_m2": -5.84, "asymmetry": 0.68, "isotope": "17O", "quadrupole_coupling_size_MHz": 3.62, "highest_NQR_line_MHz": 1.01}, "O3": {"Vzz_1e21_V_per_m2": -3.47, "asymmetry": 0.88, "isotope": "17O", "quadrupole_coupling_size_MHz": 2.15, "highest_NQR_line_MHz": 0.58}, "O4": {"Vzz_1e21_V_per_m2": 8.0, "asymmetry": 0.27, "isotope": "17O", "quadrupole_coupling_size_MHz": 4.95, "highest_NQR_line_MHz": 1.46}, "O5": {"Vzz_1e21_V_per_m2": 4.59, "asymmetry": 0.48, "isotope": "17O", "quadrupole_coupling_size_MHz": 2.84, "highest_NQR_line_MHz": 0.819}}}, "ground_state": {"method": "r²SCAN+U", "program": "dft", "energy_above_hull_meV_per_atom": 81, "magnetic_order": "antiferromagnetic"}, "notes_on_the_results": {"notes": ["By Löwdin's projections, In's p orbital along the axis of Vzz holds 0.43 electrons, and the two across it 0.42 each on average. These counts move charge from anions to cations, so they compare only between sites with like neighbours, and to about 0.03 electron. In our tests an imbalance of under 0.2 electron followed the gradient poorly.", "Where the asymmetry is near 1, Vzz's sign and axis say little.", "The remaining notes are on the crystal's structure and ground state.", "The crystal's relaxation began in space group Cmc2_1 with 18 atoms in the primitive cell, and didn't keep that symmetry.", "The electrons with a U may settle in several states, and this is the lowest that a search found in this cell."]}, "run_times": {"this_property": ["r²SCAN+U single point with electric field gradients (36 atoms, 96 k-points, spin-polarised): 98 s on 16 vCPUs (AMD EPYC).", "r²SCAN+U single point (36 atoms, 96 k-points, spin-polarised): 2.4 min on 16 vCPUs (AMD EPYC).", "Together these used 64 vCPU-minutes."]}}